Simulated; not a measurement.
{"formula": "K6H2Cl3F", "space_group": "C2/m", "property": "electric field gradients and quadrupole couplings", "method": {"name": "r²SCAN+rVV10", "program": "dft", "known_error": "In our tests on 74 crystals, 83 quadrupole couplings of various elements lay typically 10% from the measured ones, and within 25% four times in five, though small ones can be far off."}, "notes": ["The gradients are for atoms at rest. Vzz is the tensor's principal value of largest size. A coupling is the size of eQVzz/h, for the isotope's tabulated quadrupole moment Q (Stone, IAEA, INDC(NDS)-0833, 2021). A site's number counts its element's sites in the structure's order.", "Our tests had no ²H.", "The remaining notes are on the crystal's structure and ground state.", "The gap in r²SCAN+rVV10 is typically 20 to 30% too narrow, by our tests."], "caution": "Some of these results are doubtful; see the notes after them.", "structure": {"cell": {"a": 18.163, "b": 4.146, "c": 8.345, "beta": 103.83}, "sites": [["K", "4i", 0.1561, 0, 0.5946], ["K", "4i", 0.1724, 0, 0.0693], ["K", "4i", 0.4956, 0, 0.2749], ["H", "4i", 0.3355, 0, 0.1702], ["Cl", "2a", 0, 0, 0], ["Cl", "4i", 0.3319, 0, 0.6652], ["F", "2c", 0, 0, 0.5]], "relaxed_in": "r²SCAN+rVV10", "starting_structure": "a calculated one from the Alexandria database"}, "values": {"sites": {"K1": {"Vzz_1e21_V_per_m2": 0.162, "asymmetry": 0.19, "isotope": "39K", "quadrupole_coupling_size_MHz": 0.237, "highest_NQR_line_MHz": 0.119}, "K2": {"Vzz_1e21_V_per_m2": -0.142, "asymmetry": 0.72, "isotope": "39K", "quadrupole_coupling_size_MHz": 0.207, "highest_NQR_line_MHz": 0.112}, "K3": {"Vzz_1e21_V_per_m2": 0.27, "asymmetry": 0.66, "isotope": "39K", "quadrupole_coupling_size_MHz": 0.399, "highest_NQR_line_MHz": 0.213}, "H": {"Vzz_1e21_V_per_m2": -0.026, "asymmetry": 0.17, "isotope": "2H", "quadrupole_coupling_size_MHz": 0.0018, "highest_NQR_line_MHz": 0.0014}, "Cl1": {"Vzz_1e21_V_per_m2": 1.4, "asymmetry": 0.06, "Vzz_axis": "at 64° to its shortest bond (to K)", "isotope": "35Cl", "quadrupole_coupling_size_MHz": 2.76, "highest_NQR_line_MHz": 1.38}, "Cl2": {"Vzz_1e21_V_per_m2": 1.45, "asymmetry": 0.06, "Vzz_axis": "at 53° to its shortest bond (to K)", "isotope": "35Cl", "quadrupole_coupling_size_MHz": 2.87, "highest_NQR_line_MHz": 1.44}, "F": {"Vzz_1e21_V_per_m2": -0.49, "asymmetry": 0.9}}}, "ground_state": {"method": "r²SCAN+rVV10", "program": "dft", "energy_above_hull_meV_per_atom": 26, "magnetic_order": "none"}, "notes_on_the_results": {"notes": ["By Löwdin's projections, Cl1's p orbital along the axis of Vzz holds 1.93 electrons, and the two across it 1.94 each on average; Cl2's p orbital along the axis of Vzz holds 1.93 electrons, and the two across it 1.94 each on average. These counts move charge from anions to cations, so they compare only between sites with like neighbours, and to about 0.03 electron. In our tests an imbalance of under 0.2 electron followed the gradient poorly.", "Where the asymmetry is near 1, Vzz's sign and axis say little."]}, "run_times": {"this_property": ["r²SCAN+rVV10 single point with electric field gradients (12 atoms, 135 k-points): 11 s on 16 vCPUs (Intel Xeon).", "r²SCAN+rVV10 single point (12 atoms, 135 k-points): 14 s on 16 vCPUs (Intel Xeon).", "Together these used 6.7 vCPU-minutes."]}}